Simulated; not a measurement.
{"formula": "Na2Sc(CO3)(PO4)", "space_group": "P2_1/m", "property": "spin–orbit splittings at the band edges", "method": {"name": "r²SCAN with spin–orbit coupling", "program": "dft", "known_error": "In our tests on 11 semiconductors with no atom heavier than tellurium, r²SCAN's split-off energies were typically 5% under the measured ones (in Carrier and Wei, arXiv:cond-mat/0403409), while its gaps are usually too narrow, and its spin splittings have had only one test against measurement (Sakano et al., arXiv:1205.3005)."}, "notes": ["The bands, and so the gap, were made self-consistent with spin–orbit coupling, with no atom moved.", "The crystal has an inversion, which with time reversal keeps every level twofold, so no band's spins are split.", "Coordinates of k are in the reciprocal axes of the conventional cell.", "The remaining notes are on the crystal's structure and ground state.", "The gap in r²SCAN is typically 20 to 30% too narrow, by our tests."], "values": {"r²SCAN_gap_without_the_coupling_eV": 5.03, "r²SCAN_gap_with_the_coupling_eV": 5.03, "valence_top_at": "near k = (0.38, 0, 0.25)", "conduction_bottom_at": "near k = (0.5, 0.42, 0)", "valence_spin_splitting_meV": 0, "valence_spin_splitting_coefficient_α_eV_Å": 0, "conduction_spin_splitting_meV": 0, "conduction_spin_splitting_coefficient_α_eV_Å": 0}, "structure": {"cell": {"a": 5.217, "b": 6.675, "c": 9.025, "beta": 90.19}, "sites": [["Na", "4f", 0.2407, 0.0033, 0.2798], ["Sc", "2e", 0.2108, 0.25, 0.8612], ["C", "2e", 0.2691, 0.25, 0.5795], ["P", "2e", 0.7095, 0.25, 0.0751], ["O", "2e", 0.0434, 0.25, 0.6402], ["O", "2e", 0.306, 0.25, 0.4432], ["O", "2e", 0.4123, 0.25, 0.0629], ["O", "2e", 0.4582, 0.25, 0.6762], ["O", "2e", 0.8207, 0.25, 0.916], ["O", "4f", 0.1998, 0.5617, 0.8435]], "relaxed_in": "r²SCAN", "starting_structure": "a calculated one from the Materials Project"}, "ground_state": {"method": "r²SCAN", "program": "dft", "energy_above_hull_meV_per_atom": 20, "magnetic_order": "none"}, "notes_on_the_results": {"notes": ["Without the coupling, neither edge is a threefold level that lies clear of the other bands, so no split-off energy is given."]}, "run_times": {"this_property": ["r²SCAN+SOC single point with band energies (24 atoms, 36 k-points, with a search for the band edges over many further k-points): 36 s on 16 vCPUs (Intel Xeon)."]}}